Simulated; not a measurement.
{"formula": "C6H5N5", "space_group": "P-1", "property": "effective masses", "method": {"name": "r²SCAN+rVV10 without spin–orbit coupling or phonons, as the bare bands' conductivity masses, averaged over each edge's carriers at 300 K", "program": "The DFT code and BoltzTraP2 26.3.1"}, "notes": ["A carrier's mass is the harmonic mean over directions.", "The distance to the next band is the least at one k-point, among the states within 0.1 eV of the edge.", "A density-of-states mass gives the effective density of states at 300 K, and can lie under the conductivity mass where a band isn't parabolic.", "Coordinates of k are in the reciprocal axes of the conventional cell.", "The remaining notes are on the crystal's structure and ground state.", "In a crystal of molecules, the gap in r²SCAN+rVV10 was typically 35 to 45% narrower than by G₀W₀ in our tests."], "caution": "Some of these results are doubtful; see the notes after them.", "structure": {"cell": {"a": 5.365, "b": 7.664, "c": 8.555, "alpha": 69.6, "beta": 82.17, "gamma": 66.66}, "sites": [["C", "2i", 0.004, 0.1853, 0.1386], ["C", "2i", 0.2565, 0.3351, 0.1659], ["C", "2i", 0.3255, 0.2428, 0.906], ["C", "2i", 0.349, 0.1466, 0.6823], ["C", "2i", 0.3858, 0.6796, 0.2969], ["C", "2i", 0.4601, 0.7688, 0.3891], ["H", "2i", 0.081, 0.8905, 0.9113], ["H", "2i", 0.2374, 0.6099, 0.3434], ["H", "2i", 0.2779, 0.0739, 0.6192], ["H", "2i", 0.369, 0.7735, 0.5095], ["H", "2i", 0.4038, 0.4052, 0.1394], ["N", "2i", 0.0621, 0.7762, 0.7212], ["N", "2i", 0.0985, 0.3199, 0.2965], ["N", "2i", 0.2047, 0.2527, 0.0613], ["N", "2i", 0.2408, 0.1504, 0.832], ["N", "2i", 0.4925, 0.673, 0.1474]], "relaxed_in": "r²SCAN+rVV10", "starting_structure": "a measured one from the Crystallography Open Database"}, "values": {"electron_mass_mₑ": 4.0, "electron_masses_by_direction_mₑ": {"at 8° from [01−1]": 2.2, "at 11° from the normal to the bc plane": 6.4, "at 11° from [111]": 7.8}, "electron_density_of_states_mass_mₑ": 7.3, "effective_density_of_conduction_states_at_300_K_per_cm3": 5e+20, "conduction_bottom_at": "Γ", "distance_to_the_next_conduction_band_eV": 0.02, "hole_mass_mₑ": 16, "hole_masses_by_direction_mₑ": {"at 7° from a": 9.3, "at 13° from c": 19, "at 12° from the normal to the ac plane": 32}, "hole_density_of_states_mass_mₑ": 14, "effective_density_of_valence_states_at_300_K_per_cm3": 1.3e+21, "valence_top_at": "zone-boundary point k = (0.5, 0, 0)", "distance_to_the_next_valence_band_eV": 0.0}, "ground_state": {"method": "r²SCAN+rVV10", "program": "dft", "energy_above_hull_meV_per_atom": 261, "magnetic_order": "none"}, "notes_on_the_results": {"notes": ["HSE06 puts the valence top at zone-boundary point k = (0.5, 0.5, 0.5), so the holes' masses may differ from these.", "The remaining notes are on the crystal's structure and ground state.", "Its volume ends 8% smaller than in the measured structure from which it began. The calculation leaves out thermal and zero-point expansion.", "Learned potentials relaxed some other structures of this formula and put them higher, and DFT didn't calculate them, so one may still be lower."], "on_the_method": {"known_error": "We have no test on crystals of molecules or on bands as narrow as its electrons' and holes', whose masses depend strongly on the functional, and whose real carriers often hop as small polarons."}}, "run_times": {"this_property": ["r²SCAN+rVV10 single point with band energies, 6 runs (32 atoms, 45 k-points): from 5 s (bands at 1 k-point) to 25 s (bands at 320 k-points) on 16 vCPUs, summing to 1.8 min.", "BoltzTraP2, band interpolation and Boltzmann transport (32 atoms, 10 bands, 654 irreducible k-points): 14 s on 4 vCPUs (AMD EPYC).", "Together these used 30 vCPU-minutes."]}}